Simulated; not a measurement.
{"formula": "Tl8HfMo6O24", "space_group": "C2/m", "property": "relaxed structure and formation energy", "method": {"name": "r²SCAN", "program": "our DFT code", "known_error": "On oxides and halides in our tests, it missed measured formation enthalpies by 0.07 eV per atom and volumes by 1% on average. Its competing phases and elements may have used any of our builds. Put on one zero, their energies agreed within 0.13 meV per atom in nine of ten, but about one magnetic run in fifty ended in another state."}, "notes": ["A learned potential took the relaxation's first steps, and DFT finished it. No distortion of lower symmetry was looked for, except any that an order of spins or orbitals brings, so the crystal may be unstable against one.", "The values with spin–orbit coupling rest on a further run, with no atom moved. All the others leave it out. In our tests on six compounds, our DFT code and VASP differed by 0.01 eV per atom on average in the coupling's effect on the formation energy.", "The hull is built from a list of measured and predicted phases of these elements, in the same method. Most of those were relaxed by a learned potential and then loosely by DFT, which in a few left the potential's cell as it was.", "In our tests the cohesive energies of 22 transition metals missed by 0.4 eV per atom on average, and a compound carries its elements' errors in proportion.", "Without spin–orbit coupling, which lowers free atoms of Tl, Pb, Bi and Po, the cohesive energy is too high.", "A label such as Tl1 counts that element's sites, in the structure's order.", "The formation energy is relative to hcp Tl, hcp Hf, bcc Mo and O₂ molecules.", "Our list of phases has no other structure of this formula, so none was compared.", "In a wide-gap oxide of Ti, V, Nb, Ta, Mo or W, the gap in r²SCAN is typically 0 to 15% below the measured edge of absorption, by our tests.", "With spin–orbit coupling a gap in r²SCAN is usually too narrow, so it needn't be nearer the real one than the gap without."], "caution": "Some of these results are doubtful; see the notes after them.", "values": {"formation_energy_eV_per_atom": -1.935, "energy_above_hull_meV_per_atom": 0, "cohesive_energy_eV_per_atom": 5.14, "band_gap_eV": 3.68, "gap_is_direct": true, "least_direct_gap_eV": 3.68, "density_g_per_cm3": 6.53, "volume_Å3_per_atom": 18.07, "magnetic_order": "none", "formation_energy_with_spin_orbit_eV_per_atom": -1.894, "band_gap_with_spin_orbit_eV": 3.56, "least_direct_gap_with_spin_orbit_eV": 3.56, "dimensions_of_bonding": 3, "is_polar": false, "nearest_neighbours_Å": {"Mo–O": 1.75, "Hf–O": 2.07, "Tl–O": 2.55}, "neighbours": {"Tl1": "10 O (6 at 2.87 to 2.88 and 4 at 3.33 to 3.44 Å) [2 more O at 3.93 Å]", "Tl2": "3 O (1 at 2.55 and 2 at 2.94 Å) [TlO₃, with angles of 80 and 144°; 3 more O at 3.07 to 3.09 Å]", "Tl3": "8 O at 2.79 to 3.25 Å [1 more O at 3.62 Å]", "Hf": "6 O (4 at 2.07 and 2 at 2.09 Å) [HfO₆ octahedron, angles 86 to 94°]", "Mo1 and Mo2": "4 O at 1.75 to 1.84 Å [MoO₄ tetrahedron, angles 106 to 112°]", "O1 and O5": "1 Mo at 1.83 to 1.84 Å and 1 Hf at 2.07 to 2.09 Å (Mo–O–Hf 141 to 145°)", "O2": "1 Mo at 1.75 Å and 3 Tl (1 at 2.55 and 2 at 3.44 Å)", "O3 and O4": "1 Mo at 1.75 Å and 4 Tl at 2.87 to 3.25 Å", "O6": "1 Mo at 1.76 Å and 3 Tl (1 at 2.81, 1 at 2.94 and 1 at 3.33 Å)", "O7": "1 Mo at 1.75 Å and 3 Tl (1 at 2.79, 1 at 2.87 and 1 at 2.93 Å)"}, "shortest_distances_of_other_pairs_Å": {"Tl–Tl": 3.62, "Tl–Mo": 3.69, "Hf–Mo": 3.71}, "lowest_mixture_of_other_formulas": [{"formula": "Tl2Mo2O7", "space_group": "P-1", "share_of_atoms": 0.564, "formation_energy_eV_per_atom": -1.844, "structure_is_by_analogy": true}, {"formula": "Tl2MoO4", "space_group": "C2", "share_of_atoms": 0.359, "formation_energy_eV_per_atom": -1.676, "structure_is_from": "the Materials Project"}, {"formula": "HfO2", "space_group": "P2_1/c", "share_of_atoms": 0.077, "formation_energy_eV_per_atom": -3.802, "structure_is_from": "the Materials Project"}], "energy_above_that_mixture_meV_per_atom": 0}, "structure": {"cell": {"a": 9.955, "b": 18.965, "c": 7.873, "beta": 108.49}, "sites": [["Tl", "4g", 0, 0.3351, 0], ["Tl", "4i", 0.2203, 0, 0.1485], ["Tl", "8j", 0.1898, 0.3238, 0.6071], ["Hf", "2c", 0, 0, 0.5], ["Mo", "4i", 0.3895, 0, 0.7152], ["Mo", "8j", 0.1021, 0.157, 0.795], ["O", "4i", 0.2176, 0, 0.5373], ["O", "4i", 0.3501, 0, 0.9164], ["O", "8j", 0.0096, 0.4256, 0.2979], ["O", "8j", 0.0139, 0.229, 0.2644], ["O", "8j", 0.0141, 0.0757, 0.6939], ["O", "8j", 0.1747, 0.1475, 0.0284], ["O", "8j", 0.2399, 0.1751, 0.7086]], "relaxed_in": "r²SCAN", "before_relaxation": {"source": "a calculated one from the Materials Project", "space_group": "C2/m", "cell": {"a": 10.186, "b": 19.239, "c": 8.005, "beta": 108.62}, "sites": [["Tl", "4g", 0, 0.3336, 0], ["Tl", "4i", 0.2149, 0, 0.1411], ["Tl", "8j", 0.1898, 0.3262, 0.6031], ["Hf", "2c", 0, 0, 0.5], ["Mo", "4i", 0.3875, 0, 0.7133], ["Mo", "8j", 0.102, 0.1577, 0.7917], ["O", "4i", 0.2149, 0, 0.5359], ["O", "4i", 0.3495, 0, 0.9149], ["O", "8j", 0.0121, 0.4254, 0.2996], ["O", "8j", 0.013, 0.2299, 0.2708], ["O", "8j", 0.0158, 0.0753, 0.6923], ["O", "8j", 0.1729, 0.1502, 0.0256], ["O", "8j", 0.2401, 0.1753, 0.7074]]}}, "notes_on_the_results": {"notes": ["Through its 10 O, Tl1 shares faces with 4 Tl, edges with 5 Tl and 4 Mo, and corners with 2 Mo. Through its 3 O, Tl2 shares edges with 2 Tl, and corners with 2 Tl (Tl–O–Tl 83°) and 3 Mo. Through its 8 O, Tl3 shares faces with 4 Tl, edges with 1 Tl and 1 Mo, and corners with 3 Tl and 6 Mo. Through its 6 O, Hf shares corners with 6 Mo. Through its 4 O, Mo1 shares edges with 2 Tl, and corners with 5 Tl and 1 Hf. Through its 4 O, Mo2 shares edges with 2 Tl, and corners with 6 Tl and 1 Hf.", "The relaxed crystal is itself among the listed phases, one from the Materials Project, and the Materials Project or the COD lists a sample in its space group.", "No moments survive from a start with parallel spins.", "The band gap is direct, at the zone-boundary point k = (0, 1, 0.5). Here k is in the reciprocal axes of the conventional cell.", "Its band edges weren't searched for again with spin–orbit coupling, so its gap with that may be too wide."]}, "run_times": {"relaxation_and_ground_state": ["The learned potential PET-MAD, first guess at the structure, which DFT may not use (39 atoms): 21 s on 4 vCPUs (AMD EPYC).", "Our DFT code, r²SCAN single point (39 atoms, 20 k-points, spin-polarised): 22 s on 16 vCPUs (AMD EPYC).", "Our DFT code, r²SCAN single point (39 atoms, 12 k-points): 16 s on 4 vCPUs (AMD EPYC).", "Our DFT code, r²SCAN relaxation, 2 runs (39 atoms): 26 s (60 k-points, 2 steps) and 28 s (20 k-points, 7 steps) on 16 vCPUs (AMD EPYC).", "Our DFT code, r²SCAN single point with band energies, 2 runs (39 atoms, 20 k-points): 13 s (bands at 11 k-points) and 35 s (bands at 62 k-points) on 16 vCPUs (AMD EPYC).", "Our DFT code, r²SCAN+SOC single point with band energies (39 atoms, 12 k-points, bands at 11 k-points): 32 s on 16 vCPUs (AMD EPYC).", "Together these used 44 vCPU-minutes."]}}